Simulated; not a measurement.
{"formula": "Fr2In2As2O", "space_group": "C2/m", "property": "refractive index and optical absorption", "method": {"name": "r²SCAN+rVV10 by independent particles, moved to HSE06's gap, without excitons, local fields, phonons or spin–orbit coupling", "program": "dft", "known_error": "In our tests on 54 crystals with direct gaps over 1.2 eV, it missed the refractive index measured below the gap by 3% on average, while Abbe numbers were about a quarter too high, and absorption near the edge was often only half the measured."}, "notes": ["The onsets share the error of HSE06's gap. In our tests on 150 semiconductors to which it gave 1 to 4 eV, HSE06 missed the measured gap by 0.3 eV on average, and was up to about 1 eV too narrow in ionic ones.", "The remaining notes are on the crystal's structure and ground state.", "Nearly all the compounds of Fr from which the hull is built are copies of like elements' compounds, so a missing competing phase is likelier than usual.", "The gap of an oxide of Zn, Cd, In or tetravalent Sn in r²SCAN+rVV10 is often half the real one."], "caution": "Some of these results are doubtful; see the notes after them.", "structure": {"cell": {"a": 13.216, "b": 4.348, "c": 8.643, "beta": 121.44}, "sites": [["Fr", "4i", 0.4389, 0, 0.6759], ["In", "4i", 0.1747, 0, 0.0605], ["As", "4i", 0.198, 0, 0.7635], ["O", "2a", 0, 0, 0]], "relaxed_in": "r²SCAN+rVV10", "starting_structure": "a guess, made by putting other elements into another crystal's structure, with its cell estimated from like compounds, by learned potentials and a fit to DFT's volumes"}, "values": {"refractive_index_at_long_wavelengths": 2.65, "electronic_permittivity": 7.01, "refractive_index_at_589_nm": 3.01, "refractive_index_at_589_nm_by_polarisation": {"perpendicular to the bc plane": 2.71, "along c": 2.91, "along b": 3.37}, "birefringence_at_long_wavelengths": 0.399, "birefringence_at_589_nm": 0.661, "abbe_number": null, "onset_of_direct_absorption_at_1_per_μm_eV": 1.52, "onset_above_band_gap_eV": 0.05, "onset_of_direct_absorption_at_10_per_μm_eV": 2.63, "direct_absorption_at_589_nm_per_μm": 4.8, "efficiency_of_an_ideal_solar_cell_0.5_μm_thick_by_direct_absorption_percent": 29.7}, "ground_state": {"method": "r²SCAN+rVV10", "program": "dft", "energy_above_hull_meV_per_atom": 0, "magnetic_order": "none"}, "notes_on_the_results": {"notes": ["Every transition is moved up by 0.30 eV, which makes the least direct gap 1.47 eV, as in HSE06. That is also its band gap.", "The transition across r²SCAN+rVV10's least direct gap, at Γ, is allowed: its Kane energy 2|p|²/m is 4.28 eV, as a mean over polarisations. That is summed over the 2 transitions within about 0.03 eV of the lowest.", "Some polarisation reaches 1 per μm at 1.50 eV, and at 2.19 eV all of them do, a spread of 0.70 eV. The first polarisation lies perpendicular to the ab plane and the last along a, 89° apart.", "Up to 8 eV, the mean ε₂, smoothed by 0.1 eV, has peaks of 7.4 at 3.3 eV and 8.6 at 4.7 eV.", "Light of 589 nm lies above the direct gap, so the index there is the real part of a complex one, which we haven't tested and which can change fast with the wavelength. The mean index rises by 0.2783 from 656 to 486 nm, for an Abbe number of 7.2, which doesn't count, since the crystal absorbs at or near those wavelengths.", "Sunlight (AM1.5G) offers 30.0 mA/cm² above the band gap of 1.47 eV, of which a film 500 nm thick on a mirror, with no reflection at its front, absorbs 27.5. With only the radiative loss of a perfect absorber with that gap, a film's efficiency would be 29.7%.", "Spin–orbit coupling, which is left out, narrows the least direct gap by 0.12 eV, and may move the onsets by as much."]}, "run_times": {"this_property": ["HSE06 single point with band energies (7 atoms, 72 k-points, bands at 4 k-points): 31 s on 16 vCPUs (Intel Xeon).", "r²SCAN+rVV10 single point with independent-particle optics, 2 runs (7 atoms, 108 k-points): 25 s (1 k-point for the optics, 12 empty bands) and 4.5 min (38 empty bands, k·p interpolation between the k-points) on 4 vCPUs (AMD EPYC).", "Together these used 28 vCPU-minutes."]}}